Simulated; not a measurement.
{"formula": "SrGeS2", "space_group": "Pmc2_1", "property": "lattice thermal conductivity", "of": {"temperature_K": 600}, "method": {"name": "the phonons' Boltzmann equation with three-phonon, four-phonon and isotope scattering, and wave-like tunnelling between branches, on forces from r²SCAN", "program": "The DFT code, phono3py 4.13 and FourPhonon 1.3, with our own scripts for the force constants", "known_error": "In our test of r²SCAN near 300 K on 7 crystals with such strongly damped phonons, it was typically a factor of 1.4 from the measured value, and mostly too low."}, "notes": ["The crystal is taken as perfectly ordered, and any mixing of its elements on one kind of site, as in a solid solution, would usually lower the conductivity, and greatly if their masses differ widely.", "The conductivity is a mean over directions, for the perfect lattice as it is at 0 K, whether or not that survives to this temperature.", "The force constants were fitted to the forces in 178 randomly displaced supercells, with Born charges found by perturbation theory with r²SCAN.", "The strongest bonds set the cubic forces' share, which says little of a loosely held atom.", "The carriers' medians are weighted by the heat that each mode carries, and that of the free path needn't be the product of the other two. These medians follow whichever modes still carry the heat, so more scattering can raise them.", "Branches are counted from the lowest at each wavevector.", "The phonons' mesh has 1,275 wavevectors, and a listed mode's share of the heat is that of all its equivalent wavevectors together. The modes nearest Γ also stand for the longer waves that the mesh misses, so their shares, and those of the lowest frequencies, depend on the mesh.", "Tunnelling between branches is in the conductivity, and is left out of the shares of the heat and of the medians.", "An element's sites are numbered in the order in which the structure lists them.", "Wavevectors q are in the reciprocal axes of the conventional cell."], "caution": "Some of these results are doubtful; see the notes after them.", "structure": {"cell": {"a": 4.06, "b": 4.169, "c": 11.109}, "sites": [["Sr", "2a", 0, 0.1999, 0], ["Ge", "2b", 0.5, 0.3764, 0.2337], ["S", "2a", 0, 0.2718, 0.7201], ["S", "2b", 0.5, 0.3023, 0.4368]], "relaxed_in": "r²SCAN", "starting_structure": "a calculated one from the Open Quantum Materials Database"}, "values": {"conductivity_W_per_m_K": 1.2, "conductivity_by_axis_W_per_m_K": {"a": 1.5, "b": 1.1, "c": 1.0}, "isotopically_pure_conductivity_W_per_m_K": 1.2, "conductivity_in_100_nm_grains_W_per_m_K": 1.1, "conductivity_by_axis_within_one_100_nm_grain_W_per_m_K": {"a": 1.3, "b": 0.96, "c": 0.87}, "frequency_below_which_heat_is_carried_in_100_nm_grains_cm-1": {"50%": 59, "90%": 157}, "percent_of_heat_by_the_lowest_three_branches_in_100_nm_grains": 59, "lattice_thermal_diffusivity_mm2_per_s": 0.7, "isochoric_heat_capacity_MJ_per_m3_K": 1.73, "heat_carriers": {"median_free_path_nm": 8.1, "median_speed_km_per_s": 2.4, "median_lifetime_ps": 2.9, "percent_of_heat_capacity_that_carries_half_the_heat": 1.3}, "frequency_below_which_heat_is_carried_cm-1": {"50%": 52, "90%": 147}, "percent_of_heat_by_frequency_cm-1": {"0 to 25": 20, "25 to 50": 27, "50 to 75": 22, "75 to 100": 12, "100 to 125": 6, "125 to 150": 4, "150 to 175": 2, "175 to 200": 1, "200 to 225": 2, "over 225": 4}, "percent_of_heat_by_branch": {"1": 23, "2": 20, "3": 22, "4": 5, "5": 7, "6": 3, "7 to 24": 20}, "modes_that_carry_the_most_heat": [{"branch": 3, "at": "q = (0, 1/15, 0)", "equivalent_wavevectors": 2, "frequency_cm-1": 24, "speed_km_per_s": 4.3, "lifetime_ps": 23, "percent_of_heat": 2.7}, {"branch": 1, "at": "q = (1/17, 0, 0)", "equivalent_wavevectors": 2, "frequency_cm-1": 14, "speed_km_per_s": 3.0, "lifetime_ps": 40, "percent_of_heat": 2.0}, {"branch": 3, "at": "q = (1/17, 1/15, 1/5)", "equivalent_wavevectors": 8, "frequency_cm-1": 44, "speed_km_per_s": 4.4, "lifetime_ps": 4.8, "percent_of_heat": 1.9}, {"branch": 2, "at": "q = (0, 0, 1/5)", "equivalent_wavevectors": 2, "frequency_cm-1": 17, "speed_km_per_s": 2.9, "lifetime_ps": 30, "percent_of_heat": 1.8}, {"branch": 3, "at": "q = (1/17, 0, 1/5)", "equivalent_wavevectors": 4, "frequency_cm-1": 36, "speed_km_per_s": 4.5, "lifetime_ps": 7.9, "percent_of_heat": 1.8}, {"branch": 3, "at": "q = (0, 0, 1/5)", "equivalent_wavevectors": 2, "frequency_cm-1": 30, "speed_km_per_s": 4.8, "lifetime_ps": 11, "percent_of_heat": 1.8}, {"branch": 3, "at": "q = (1/17, 0, 0)", "equivalent_wavevectors": 2, "frequency_cm-1": 22, "speed_km_per_s": 4.4, "lifetime_ps": 17, "percent_of_heat": 1.7}, {"branch": 1, "at": "q = (0, 1/15, 1/5)", "equivalent_wavevectors": 4, "frequency_cm-1": 23, "speed_km_per_s": 2.8, "lifetime_ps": 18, "percent_of_heat": 1.6}], "heat_capacity_weighted_anharmonic_linewidth_percent_of_frequency": 7.9, "cubic_forces_at_classical_thermal_displacements_percent_of_harmonic": 29, "four_phonon_percent_of_heat_carrying_phonons_scattering": 12, "tunnelling_percent_of_conductivity": 17}, "ground_state": {"method": "r²SCAN", "program": "dft", "energy_above_hull_meV_per_atom": 68, "magnetic_order": "none"}, "notes_on_the_results": {"notes": ["The conductivity would be 13% higher without four-phonon scattering, and 1% lower in the relaxation-time approximation.", "Our own correction for the longest sound waves, which phono3py's mesh samples poorly, gives 9% of the conductivity.", "The grains' walls are taken to scatter every phonon. The conductivity in grains includes 0.21 W/(m K) of tunnelling, which was calculated again with the walls' scattering added to the modes' widths. The values by axis within one grain include tunnelling.", "Tunnelling isn't calculated again for the mean values without four-phonon scattering and with one isotope of each element, but is held at 0.21 W/(m K).", "By the fitted force constants, the lowest optical mode at Γ is 55 cm⁻¹, moving the atoms mostly along b, with 44% of its kinetic energy on Sr, 30% on Ge and 26% on S (16% on S2); and the lowest mode of the waves that double the cell, at q = (0, 0, 1/2), is 34 cm⁻¹, moving the atoms mostly along b, with 40% of its kinetic energy on Sr, 32% on Ge and 28% on S (15% on S2 and 13% on S1). Under 40 cm⁻¹ the fit can be off by tens of cm⁻¹, and can hide a weak instability. A mode can be low because its atoms are heavy, so these shares needn't show which atom is held most loosely.", "At 600 K its phonons are strongly damped. Heat then also shifts their frequencies, which is left out, and can change the value by a third or more.", "A separate calculation of its harmonic spectrum, by frozen waves, found no imaginary mode at its own wavevectors.", "The remaining notes are on the crystal's structure and ground state.", "At its size, the gap in r²SCAN is typically 20 to 40% too narrow, by our tests, and can be under half the real one."]}, "run_times": {"this_property": ["Drawing of randomly displaced supercells: 2 s on 4 vCPUs (AMD EPYC).", "r²SCAN single point, 100 runs: from 4 s (40 atoms, 2×2×2 k-mesh) to 21 s (40 atoms, 12 k-points) on 16 vCPUs, summing to 14 min.", "r²SCAN single point, 82 runs: from 12 s (24 atoms, 12 k-points) to 42 s (32 atoms, 2×2×2 k-mesh) on 4 vCPUs (Intel Xeon), summing to 31 min.", "r²SCAN DFPT permittivity and Born charges with their ground state (8 atoms, 120 k-points, 360-point k-mesh for the density and further k-points of its own for the field's response): 1.9 min on 16 vCPUs (Intel Xeon).", "phono3py and FourPhonon, phonon Boltzmann transport with three-phonon scattering and randomly sampled four-phonon processes, after a fit of force constants to given forces (8 atoms, 1,275 three-phonon q-points): 3.1 min on 16 vCPUs (AMD EPYC).", "Together these used 7.2 vCPU-hours."]}}